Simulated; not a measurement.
{"formula": "Mn0.5Ga0.5Pd2", "space_group": "Pnma", "property": "random alloy", "of": {"alloy": "Mn1-xGaxPd2", "x": 0.5}, "method": {"name": "r²SCAN on a special quasirandom cell of 60 atoms, at 0 K and without the entropy of mixing", "program": "The DFT code, and icet 4.0 for the arrangement", "known_error": "We have no test on such alloys, and in our tests on eight alloys of two metals, the mixing energy missed the measured or fitted one by 17 meV per atom on average, and by 48 in Cu–Au."}, "notes": ["In our tests on metals, r²SCAN made strong magnets' moments 14% too large on average, and gave moments to many that have no magnetic order, which can also shift a mixing energy."], "structure": {"cell": {"a": 5.443, "b": 4.091, "c": 7.934}, "sites": [[{"Mn": 0.5, "Ga": 0.5}, "4c", 0.1755, 0.25, 0.0999], ["Pd", "4c", 0.0562, 0.25, 0.7765], ["Pd", "4c", 0.1596, 0.25, 0.4298]], "relaxed_in": "r²SCAN", "starting_structure": "one between the relaxed MnPd2 and Pd2Ga, both begun in the structure of MnPd2, which is a calculated one from the Materials Project"}, "values": {"mixing_energy_meV_per_atom": 16.3, "interaction_parameter_eV_per_shared_site": 0.196, "formation_energy_eV_per_atom": -0.533, "net_spin_moment_μB_per_atom": null, "mean_sizes_of_spin_moments_in_atomic_spheres_μB": {"Mn": 4.12}, "density_g_per_cm3": 10.34, "volume_Å3_per_atom": 14.72, "volume_above_vegards_law_percent": 0.0}, "ground_state": {"method": "r²SCAN", "program": "dft", "energy_above_hull_meV_per_atom": 18}, "notes_on_the_results": {"notes": ["The mixing energy takes the end members on the cell's own k-points, and would be 16.1 meV per atom with them on their usual meshes. In our tests on small cells of metals, the k-points left errors of up to 4 meV per atom in the mixing energy.", "The cell's spins were started in the antiferromagnetic order that was found for MnPd2. No other start was tried, so a lower state may exist, and a real alloy's spins may be disordered. The mixing energy is taken from each end member's own lowest state, which for Pd2Ga has no moments.", "The cell's net moment of 0.15 μB per atom doesn't count as a value, since it depends on how this one arrangement shares the atoms between the two directions of spin.", "The structure is the supercell's average, in MnPd2's symmetry, and the atoms lie up to 0.14 Å from its sites. A learned potential took the relaxation's first steps, and DFT finished it.", "The formation energy is relative to α-Ga, antiferromagnetic δ-Mn (lower in r²SCAN than its usual form) and fcc Pd (ferromagnetic in r²SCAN, unlike the real metal; the moments lower that metal by about 10 meV per Pd atom)."]}, "run_times": {"this_property": ["r²SCAN single point, 15 runs (spin-polarised): from 13 s (12 atoms, 48 k-points) to 2.5 min (12 atoms, 240 k-points, light settings) on 4 vCPUs, summing to 14 min.", "r²SCAN single point (24 atoms, 128 k-points, spin-polarised, light settings): 3 s on one H100 GPU.", "r²SCAN single point (12 atoms, 500 k-points, spin-polarised): 26 s on 16 vCPUs (AMD EPYC).", "r²SCAN relaxation, 2 runs (12 atoms, 210 k-points, spin-polarised): 2.0 min (6 steps) and 4.0 min (5 steps) on 4 vCPUs.", "r²SCAN relaxation (12 atoms, 500 k-points, spin-polarised, 5 steps): 4 s on one H100 GPU.", "r²SCAN single point with band energies (12 atoms, 500 k-points, bands at 240 k-points, spin-polarised): 5 s on one H100 GPU.", "The learned potential PET-MAD, first guess at the structure, which DFT may not use (12 atoms): 15 s on 4 vCPUs (AMD EPYC).", "r²SCAN single point, 6 runs (12 atoms): from 19 s (48 k-points, spin-polarised) to 52 s (240 k-points, spin-polarised, light settings) on 4 vCPUs (Intel Xeon), summing to 3.2 min.", "r²SCAN single point, 3 runs: from 32 s (12 atoms, 600 k-points) to 5.0 min (60 atoms, 120 k-points, spin-polarised) on 16 vCPUs (AMD EPYC), summing to 6.5 min.", "r²SCAN relaxation, 3 runs: from 11 s (12 atoms, 210 k-points, 5 steps) to 3.6 min (60 atoms, 48 k-points, spin-polarised, 4 steps) on 16 vCPUs, summing to 4.1 min.", "r²SCAN relaxation (12 atoms, 108 k-points, 6 steps): 32 s on 4 vCPUs (Intel Xeon).", "r²SCAN single point with band energies (12 atoms, 240 k-points, bands at 240 k-points): 11 s on 16 vCPUs (AMD EPYC).", "The learned potential PET-OMat, relaxations of the shaken end members, with the choice of their supercell (60 atoms): 33 s on 4 vCPUs (AMD EPYC).", "icet and the learned potential PET-OMat, search for a special quasirandom structure, and its relaxation to start DFT from (60 atoms): 51 s on 4 vCPUs (AMD EPYC).", "Together these used 4.7 vCPU-hours and 13 s of an H100.", "Its runs, timed or not, include those on its pure end members."]}}